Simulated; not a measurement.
{"title": "A matched pair for the selective deposition of HfO₂: Hf(NMe₂)₄, with SiMe₂(NMe₂)₂ as the inhibitor, on W(110) and on hydroxylated Si₃N₄", "precursor": "Hf(NMe₂)₄ [tetrakis(dimethylamido)hafnium]", "inhibitor": "SiMe₂(NMe₂)₂ [bis(dimethylamino)dimethylsilane]", "co-reactant": "H₂O [water]", "series": ["Selective deposition: Hf(NMe₂)₄ [tetrakis(dimethylamido)hafnium], after each inhibitor, on two surfaces. The first is bare W(110), and the second is β-Si₃N₄(0001) with 6.0 OH and 6.0 NH per nm²", "Selective deposition: Hf(NMe₂)₄ [tetrakis(dimethylamido)hafnium], after SiMe₂(NMe₂)₂ [bis(dimethylamino)dimethylsilane], on two surfaces. The first is bare W(110), and the second is each member in turn"], "method": "Plane-wave PAW DFT, on periodic slabs. Learned potentials quenched any glass and proposed the poses and paths, and r²SCAN+rVV10 refined the lowest, so it gives the structures, bond lengths and charges. The other functionals' energies are single points on those structures, with hybrids only where the slab has a gap. A lower pose or path may exist, and only a few sorts of first reaction were searched. On a layer those were up to three sorts at what is left of the surface, and one attack on the inhibitor.", "known_errors": "Such calculations failed our test of whether they predict a measured selectivity. A kinetic rule, which we fixed beforehand, turned their energies into a call of growth on one surface, on the other, or with no selectivity. It was right for 22 of 50 published cases (44%), where always saying “no selectivity” is right for 25. Of the 25 selective cases it got 6 and had 3 backwards, and it called 9 of the other 25 selective. Where all the functionals agreed it was right for 19 of 38. On 24 further cases it got 11, as does that same guess. This tests the slabs, the energies and that rule together, and says nothing of any one energy's accuracy. The simpler comparisons of rates that are given here weren't tested themselves, and neither they nor the methods' agreement should be read as a forecast of whether or where a film grows. Each surface is one small, ideal patch, which is taken to stay as it is. A rate is that of the most reactive site that was found, however scarce, so a face with few such sites can seem as reactive as one with many. Steps, grain boundaries, dirt, later reactions, the precursor's decomposition in the gas and the growth of nuclei are left out, so a ratio of first steps' rates isn't a film's selectivity. This method's transition states missed our check against measurements: r²SCAN+rVV10 put 18 of 19, mostly of small molecules on silicon and metals, lower against the gas than experiments do, and was off by 0.38 eV on average (76% of their mean size, or 3.7 decades in a rate at 250 °C), and rev-vdW-DF2 by 0.30 eV (59%). A second check judged r²SCAN+rVV10's mean errors by pass marks that we fixed beforehand. Its measurements are mostly of small molecules, and its desorptions mostly of weakly bound ones, near 200 K. The 55 free-energy barriers to desorption from metals were 22% off, mostly too high, which passes, but is no better than guessing one value for all (rev-vdW-DF2 was 30% off, mostly too low, and misses). Without Au and Ag r²SCAN+rVV10's error is 32%, which would miss. The 31 on bare oxides and graphite were 18% off, which passes (rev-vdW-DF2 was 29% off, and misses). The 20 prefactors of desorption were 1.5 decades off, mostly too high, which only just passes, but is no better than guessing one value for all. The 16 free-energy barriers to a first reaction on metals were 26% off, mostly too low, which misses (rev-vdW-DF2 was 26% off, mostly too low, and misses). The 14 free-energy barriers to a layer's decomposition on metals were 51% off, mostly too high, which misses, and is no better than guessing one value for all (rev-vdW-DF2 was 50% off, and misses). The worst was four times too high, in a perfect layer that left its fragments no free site, and 3 more layers gave no value. The 10 chances that a precursor reacts at a collision were 4.2 decades off, too high in 8, which misses, and is no better than guessing one value for all (rev-vdW-DF2 was 4.0 decades off, too high in 8, and misses). About half of those references are our estimates from the dose that saturates a face, whereas the calculation is for its best site. The 12 chances that H₂ or CH₄ reacts at a collision with a metal were 1.6 decades off, too high in 12, which passes (rev-vdW-DF2 was 1.0 decades off, too high in 10, and passes). The 43 full layers' densities were 27% off, which misses. On metals the outcome was right for 42 of 43 molecules that react on heating, and 18 of 27 that leave whole, which misses. Another 5 of its slowest cases hadn't ended. No rate was checked for a precursor of Mo, Ru or Hf, on a native oxide, or for any precursor on a layer. The hydroxylated Si₃N₄ slab isn't in its lowest form. The values here count from the slab as it was prepared, unless they say otherwise.", "definitions": "Energies are electronic ones, in eV, with no zero-point term. A binding energy, a top and a reaction energy count from the surface and the molecule apart, and are negative where they lie lower. A reaction's top is its highest saddle, or what stands in for one, and its products may lie higher still. Its barrier is that top above the whole molecule's bound state, as it's given. No barrier was searched between that state and the gas or a path's start, so the desorption barrier is taken as the binding's size. A reaction's values are those of the site where its path was followed, and its product may lie lower at another. A table of the fastest reaction's rates takes each method's own fastest at each temperature. But on a layer each reaction's way in from the gas was followed too, and gives the top where it's the harder step. A layer's loss counts from the intact layer, with any co-reactant apart. It's that of one of the better-held molecules, so a weaker one may go sooner, and the last ones later. A method that has no value for it is given r²SCAN+rVV10's in the fates. Those and the uptakes are a freshly dosed layer's, before any co-reactant. A star marks what is bound to the surface, and ·H a molecule or ligand that has taken up a hydrogen.", "rates": {"about": "Rates are by transition-state theory, from each named method's energies on r²SCAN+rVV10's structures, with a value for each temperature. The spread is the range of the methods' logarithms. rev-vdW-DF2 and optB88-vdW are close kin, so their agreement shows little. Gases are ideal, with their translation, rigid rotation, symmetry number and spin. Calculated vibrations are r²SCAN+rVV10's harmonic ones, of the whole molecule and of the surface's light atoms that it engages. A small imaginary one counts as real, and any under 50 cm⁻¹ is raised to that. Estimated vibrations come from a rule of ours, which turns a gas's rigid motions into soft vibrations and is fitted to calculated ones, so their prefactors are only typical ones. On 919 calculated states, most of them outside that fit, it misses the free energy's thermal part by 12% on average (about 13-fold in a rate at 280 °C), and by far more with bulky ligands, so it's shifted to match a like calculated state where there is one. For a bulky precursor that is bonded or reacting on an insulator's layer, that shift instead comes from fits of ours to how tightly its structure is held, made on about 4,000 calculated states. With each face left out in turn, they miss those states' thermal part by 5% on average (about threefold in a rate at 250 °C). They're less sure in the most crowded states, and at a top that is no saddle. On a conductor's layer the same fits are used, and are less sure, since they were made on insulators. They're corrected there by half of their mean miss on the clean face, for that precursor or else for others. Every site is taken to cover 0.2 nm², to match the calculated one, to ignore its neighbours and to trap each molecule that strikes it while it's empty. Desorption follows from that by detailed balance. “At once” marks a constant over kT/h, about 10¹³ s⁻¹, where this theory fails and no spread is given. A reaction's rate is how fast an unreacted site is converted for good, if that were its only reaction. A product can fall back until its by-product leaves, or until a further step uses it up, which is assumed to take a second. Only the time that a site spends unreacted is counted, so a rate can exceed that step's. A layer's group that leaves as a molecule counts as lost only once it's in the gas. An H atom that splits off an arriving molecule on a metal is assumed not to return. The rate includes the wait for a molecule, so it can't exceed the collisions, and methods that all reach that limit may still differ on the barrier. Tunnelling, other conformers and a weakly bound molecule's free gliding are left out, so the spread isn't the whole error. These are single steps on an ideal face, and not rates of growth.", "celsius": [150, 250, 350], "pressures_Pa": {"precursor": 10, "inhibitor": 100, "co-reactant": 100}}, "surfaces": {"W(110)": {"is": "bare W(110)", "work_function_eV": {"r²SCAN+rVV10": 4.99}}, "hydroxylated Si₃N₄": {"is": "β-Si₃N₄(0001) with 6.0 OH and 6.0 NH per nm²", "note": "The crystal's own narrow channels run straight through the slab, to its held back. Its lowest empty level lies at its back.", "slab's_band_edges_from_the_vacuum_eV": {"r²SCAN+rVV10": {"highest_filled": -6.61, "lowest_empty": -1.92}, "HSE06-D3(BJ)": {"highest_filled": -7.25, "lowest_empty": -2.17}}}}, "precursor_on_the_clean_surfaces": {"W(110)": {"whole_molecule": {"held_by": "3 bonds between its Hf and the face's W and 3 bonds between its N and the face's W", "shortest_distances_Å": {"its Hf to the face's W": 2.97, "its N to the face's W": 2.3}, "its_most_stretched_bond": "Hf–N, by 7%", "bader_charge_of_the_bound_molecule_e": -0.37, "binding_energy_eV": {"r²SCAN+rVV10": -4.02, "rev-vdW-DF2": -3.41, "optB88-vdW": -3.36, "spread": "0.66 eV (16%)"}, "vibrations": "calculated", "desorption": {"log10_prefactor_per_second_at_250_C": 23.8, "log10_rate_constant_per_second": {"r²SCAN+rVV10": [-23.7, -14.6, -8.5], "rev-vdW-DF2": [-16.6, -8.8, -3.6], "optB88-vdW": [-15.9, -8.3, -3.2], "spread": [7.8, 6.3, 5.3]}}}, "fastest_reaction_by_r²SCAN+rVV10_at_250_C": {"equation": "Hf(NMe₂)₄ → C₈H₂₃HfN₄* + H*, by C–H scission", "sort": "scission of one of its C–H bonds", "lengths_at_its_top_Å": {"C–H, parting": 1.48}, "bader_charge_of_the_gas's_atoms_at_its_end_e": -1.24, "reaction_energy_eV": {"r²SCAN+rVV10": -4.89, "rev-vdW-DF2": -4.13, "optB88-vdW": -3.96, "spread": "0.93 eV (19%)"}, "vibrations": "calculated", "log10_prefactor_per_second_at_250_C": 13.2}, "other_reactions": [{"equation": "Hf(NMe₂)₄ → Hf(NMe₂)₃* + NMe₂*", "doubts": ["Some of these results are doubtful; see the notes after them."], "r²SCAN+rVV10": {"reaction_energy_eV": -4.24}, "notes_on_the_results": {"doubts": ["At 250 °C its product mostly falls back.", "One of its bonds parts where no saddle was located, so its saddle is that of another stage."]}}]}, "hydroxylated Si₃N₄": {"cell": "1.50 nm², 150 atoms before the gas, 1×1 k-points and 540 eV", "whole_molecule": {"held_by": "2 hydrogen bonds between its N and the face's H", "shortest_distances_Å": {"its N to the face's H": 1.76}, "bader_charge_of_the_bound_molecule_e": 0.15, "binding_energy_eV": {"r²SCAN+rVV10": -1.04, "rev-vdW-DF2": -0.86, "optB88-vdW": -1.18, "HSE06-D3(BJ)": -1.03, "ωB97M-V": -1.05, "spread": "0.32 eV (31%)"}, "vibrations": "calculated", "desorption": {"log10_prefactor_per_second_at_250_C": 20.6, "log10_rate_constant_per_second": {"r²SCAN+rVV10": [9.3, 11.5, 12.9], "rev-vdW-DF2": [11.4, "at once", "at once"], "optB88-vdW": [7.6, 10.1, 11.8], "HSE06-D3(BJ)": [9.4, 11.6, 13.0], "ωB97M-V": [9.2, 11.4, 12.8], "spread": [3.8, null, null]}}}, "fastest_reaction_by_r²SCAN+rVV10_at_250_C": {"equation": "O–H* + Hf(NMe₂)₄ → O–Hf(NMe₂)₃* + HNMe₂", "doubts": ["Some of these results are doubtful; see the notes after them."], "sort": "exchange of its NMe₂ with the face's O–H", "lengths_at_its_top_Å": {"O–H, parting": 1.16, "H–N, forming": 1.34, "Hf–O, forming": 3.83}, "reaction_energy_with_the_by_product_in_the_gas_eV": {"r²SCAN+rVV10": -1.59, "rev-vdW-DF2": -1.44, "optB88-vdW": -1.69, "HSE06-D3(BJ)": -1.73, "ωB97M-V": -1.68, "spread": "0.29 eV (18%)"}, "desorption_barrier_of_the_by_product_eV": {"r²SCAN+rVV10": 0.32, "rev-vdW-DF2": 0.21, "optB88-vdW": 0.32, "HSE06-D3(BJ)": 0.19, "ωB97M-V": 0.33, "spread": "0.14 eV (44%)"}, "vibrations": "calculated", "notes_on_the_results": {"doubts": ["Another proposed path, which might be lower, came to nothing in DFT."]}}, "other_reactions": [{"equation": "N–H* + Hf(NMe₂)₄ → N–Hf(NMe₂)₃* + HNMe₂", "doubts": ["Some of these results are doubtful; see the notes after them."], "notes_on_the_results": {"doubts": ["Its top is a constrained structure, and no saddle."]}}]}}, "inhibitor_on_the_clean_surfaces": {"W(110)": {"whole_molecule": {"held_by": "2 bonds between its N and the face's W", "shortest_distances_Å": {"its N to the face's W": 2.38}, "its_most_stretched_bond": "Si–N, by 5%", "bader_charge_of_the_bound_molecule_e": -0.11, "binding_energy_eV": {"r²SCAN+rVV10": -1.95, "rev-vdW-DF2": -1.6, "optB88-vdW": -1.61, "spread": "0.35 eV (18%)"}, "vibrations": "calculated", "desorption": {"log10_prefactor_per_second_at_250_C": 20.9, "log10_rate_constant_per_second": {"r²SCAN+rVV10": [-1.4, 2.9, 5.7], "rev-vdW-DF2": [2.7, 6.2, 8.5], "optB88-vdW": [2.5, 6.1, 8.4], "spread": [4.1, 3.3, 2.8]}}}, "fastest_reaction_by_r²SCAN+rVV10_at_250_C": {"equation": "SiMe₂(NMe₂)₂ → C₆H₁₇N₂Si* + H*, by C–H scission", "sort": "scission of one of its C–H bonds", "lengths_at_its_top_Å": {"C–H, parting": 1.41}, "bader_charge_of_the_gas's_atoms_at_its_end_e": -0.96, "vibrations": "calculated and estimated", "log10_prefactor_per_second_at_250_C": 12.4}, "other_reactions": [{"equation": "SiMe₂(NMe₂)₂ → SiMe₂(NMe₂)* + NMe₂*", "doubts": ["Some of these results are doubtful; see the notes after them."], "notes_on_the_results": {"doubts": ["On its path the molecule comes near its periodic image, so the values include that contact.", "Its reaction energy is that of a lower form of the product, to which no way was calculated."]}}]}, "hydroxylated Si₃N₄": {"cell": "1.50 nm², 150 atoms before the gas, 1×1 k-points and 540 eV", "whole_molecule": {"held_by": "1 hydrogen bond between its N and the face's H", "shortest_distances_Å": {"its N to the face's H": 1.51}, "its_most_stretched_bond": "Si–N, by 4%", "bader_charge_of_the_bound_molecule_e": 0.13, "binding_energy_eV": {"r²SCAN+rVV10": -0.99, "rev-vdW-DF2": -0.92, "optB88-vdW": -1.14, "HSE06-D3(BJ)": -1.01, "ωB97M-V": -0.95, "spread": "0.22 eV (22%)"}, "vibrations": "calculated", "desorption": {"log10_prefactor_per_second_at_250_C": 18.2, "log10_rate_constant_per_second": {"r²SCAN+rVV10": [7.4, 9.5, 10.9], "rev-vdW-DF2": [8.2, 10.1, 11.4], "optB88-vdW": [5.5, 8.0, 9.6], "HSE06-D3(BJ)": [7.1, 9.3, 10.7], "ωB97M-V": [7.7, 9.8, 11.1], "spread": [2.7, 2.1, 1.8]}}}, "fastest_reaction_by_r²SCAN+rVV10_at_250_C": {"equation": "O–H* + SiMe₂(NMe₂)₂ → O–SiMe₂(NMe₂)* + HNMe₂", "doubts": ["Some of these results are doubtful; see the notes after them."], "sort": "exchange of its NMe₂ with the face's O–H", "lengths_at_its_top_Å": {"O–H, parting": 2.29, "H–N, forming": 1.01, "Si–O, forming": 1.81}, "reaction_energy_with_the_by_product_in_the_gas_eV": {"r²SCAN+rVV10": -1.1, "rev-vdW-DF2": -1.01, "optB88-vdW": -1.19, "HSE06-D3(BJ)": -1.2, "ωB97M-V": -1.18, "spread": "0.19 eV (17%)"}, "desorption_barrier_of_the_by_product_eV": {"r²SCAN+rVV10": 0.86, "rev-vdW-DF2": 0.86, "optB88-vdW": 0.96, "HSE06-D3(BJ)": 0.87, "ωB97M-V": 0.78, "spread": "0.18 eV (21%)"}, "vibrations": "calculated", "log10_prefactor_per_second_at_250_C": 11.5, "notes_on_the_results": {"doubts": ["Another proposed path, which might be lower, came to nothing in DFT."]}}}}, "inhibitor_layers": {"W(110)": {"form": "a layer of SiC₄H₁₂N and C₂H₆N from SiMe₂(NMe₂)₂, held by Si–W and N–W bonds (SiMe₂(NMe₂)₂ → SiC₄H₁₂N* + C₂H₆N*)", "molecules_in_the_cell": 2, "molecules_per_nm2": 1.3, "height_Å": 4.6, "bonds_to_the_face_of_its_largest_fragment": {"Si–W": {"for_each_molecule": 2.0, "mean_Å": 2.73}, "N–W": {"for_each_molecule": 1.0, "mean_Å": 2.28}}, "share_of_the_face_hidden_from_above": 0.83, "widest_opening_from_above_Å": 2.0, "widest_opening_with_one_missing_Å": 6.2, "energy_of_adding_the_first_eV": {"r²SCAN+rVV10": -3.34, "rev-vdW-DF2": -3.0, "optB88-vdW": -2.93, "spread": "0.41 eV (12%)"}, "loss_by_heat": {"equation": "C₄H₁₂NSi* → CH₃* + C₃H₉NSi*", "doubts": ["Only the scission of one of each molecule's Si–C bonds was searched. Its other bonds may part far sooner.", "Some of these results are doubtful; see the notes after them."], "reaction_energy_eV": {"r²SCAN+rVV10": 0.48, "rev-vdW-DF2": 0.46, "optB88-vdW": 0.49, "spread": "0.03 eV (6%)"}, "vibrations": "calculated and estimated", "log10_rate_of_crossing_its_top_per_molecule_per_second": {"r²SCAN+rVV10": [4.2, 5.9, 7.0], "rev-vdW-DF2": [4.4, 6.0, 7.1], "optB88-vdW": [4.0, 5.7, 6.9], "spread": [0.4, 0.3, 0.2]}, "notes_on_the_results": {"doubts": ["By r²SCAN+rVV10 at 250 °C its product mostly falls back, so its rate of crossing is an upper limit on its decomposing by this path.", "In C₄H₁₂NSi* → CH₃* + C₃H₉NSi* nothing was followed to the gas. Its products lie where the path ended, which may be far above their lowest places. So the molecule may decompose nearly as fast as it crosses that top."]}}, "loss_by_H₂O": {"equation": "C₄H₁₂NSi* + H₂O → C₄H₁₃NOSi + H*", "doubts": ["Some of these results are doubtful; see the notes after them."], "reaction_energy_with_the_by_product_in_the_gas_eV": {"r²SCAN+rVV10": 0.48, "rev-vdW-DF2": 0.45, "optB88-vdW": 0.45, "spread": "0.03 eV (6%)"}, "vibrations": "calculated", "log10_rate_per_molecule_per_second": {"r²SCAN+rVV10": [-5.7, -0.9, 2.3], "rev-vdW-DF2": [-2.1, 1.9, 2.4], "optB88-vdW": [-2.4, 1.7, 2.1], "spread": [3.6, 2.8, 0.3]}, "notes_on_the_results": {"doubts": ["Its path passes through a minimum at -1.71 eV in r²SCAN+rVV10, and its rate includes the wait there, with another state's vibrations standing in for that minimum's.", "The layer is crowded, in that its weakest molecule gains 0.4 eV less than a lone one in r²SCAN+rVV10. Any one molecule's loss can relieve that, so a fast loss may only thin the layer."]}}}, "hydroxylated Si₃N₄": {"form": "a layer of SiC₄H₁₂N from SiMe₂(NMe₂)₂, held by Si–O bonds, in place of some of the face's H (SiMe₂(NMe₂)₂ + H* → SiC₄H₁₂N* + C₂H₇N)", "molecules_in_the_cell": 3, "molecules_per_nm2": 2.0, "height_Å": 3.9, "bonds_to_the_face": {"Si–O": {"for_each_molecule": 1.0, "mean_Å": 1.65}}, "hydrogen_bonds": {"the face's O–H to its N": {"for_each_molecule": 1.0, "mean_Å": 2.26}}, "share_of_the_face_hidden_from_above": 0.85, "widest_opening_from_above_Å": 1.3, "widest_opening_with_one_missing_Å": 6.7, "face's_protons_left_in_the_cell": {"N–H": 9, "O–H": 6}, "energy_of_adding_the_first_eV": {"r²SCAN+rVV10": -1.19, "rev-vdW-DF2": -1.08, "optB88-vdW": -1.27, "HSE06-D3(BJ)": -1.25, "ωB97M-V": -1.27, "spread": "0.19 eV (16%)"}, "loss_by_heat": {"equation": "C₄H₁₂NOSi* + H* → C₄H₁₃NOSi", "reaction_energy_with_the_by_product_in_the_gas_eV": {"r²SCAN+rVV10": 4.5, "rev-vdW-DF2": 4.13, "optB88-vdW": 4.48, "HSE06-D3(BJ)": 4.59, "ωB97M-V": 4.66, "spread": "0.53 eV (12%)"}, "vibrations": "calculated", "log10_rate_per_molecule_per_second": {"r²SCAN+rVV10": [-32.1, -22.1, -15.3], "rev-vdW-DF2": [-27.6, -18.5, -12.3], "optB88-vdW": [-31.8, -21.9, -15.2], "HSE06-D3(BJ)": [-33.1, -23.0, -16.1], "ωB97M-V": [-34.0, -23.7, -16.7], "spread": [6.4, 5.2, 4.4]}}, "loss_by_H₂O": {"equation": "C₄H₁₂NSi* + H₂O → C₄H₁₃NOSi + H*", "reaction_energy_with_the_by_product_in_the_gas_eV": {"r²SCAN+rVV10": 0.63, "rev-vdW-DF2": 0.57, "optB88-vdW": 0.86, "HSE06-D3(BJ)": 0.77, "ωB97M-V": 0.81, "spread": "0.29 eV (46%)"}, "vibrations": "calculated", "log10_rate_per_molecule_per_second": {"r²SCAN+rVV10": [-11.5, -9.2, -7.7], "rev-vdW-DF2": [-12.3, -9.9, -8.3], "optB88-vdW": [-12.5, -10.1, -8.4], "HSE06-D3(BJ)": [-13.9, -11.2, -9.3], "ωB97M-V": [-13.9, -11.2, -9.3], "spread": [2.4, 2.0, 1.6]}}}}, "precursor_on_a_full_layer": {"W(110)": {"note": "These take the layer as given, though r²SCAN+rVV10 doesn't show it to stay at 150 or 250 or 350 °C.", "whole_molecule": {"held_by": "no bond or hydrogen bond, going by distances", "shortest_distances_Å": {"its C to an inhibitor's H": 2.64}, "height_of_its_Hf_above_the_undisturbed_layer's_highest_heavy_atom_Å": 3.3, "bader_charge_of_the_bound_molecule_e": 0.0, "binding_energy_eV": {"r²SCAN+rVV10": -0.78, "rev-vdW-DF2": -0.64, "optB88-vdW": -0.93, "spread": "0.29 eV (37%)"}, "vibrations": "estimated", "desorption": {"log10_prefactor_per_second_at_250_C": 19.1, "log10_rate_constant_per_second": {"r²SCAN+rVV10": [11.2, 12.7, "at once"], "rev-vdW-DF2": [12.8, "at once", "at once"], "optB88-vdW": [9.4, 11.3, 12.5], "spread": [3.4, null, null]}}}, "fastest_reaction_by_r²SCAN+rVV10_at_250_C": {"equation": "Hf(NMe₂)₄ → C₈H₂₃HfN₄* + H*, by C–H scission", "doubts": ["Some of these results are doubtful; see the notes after them."], "sort": "scission of one of its C–H bonds", "lengths_at_its_top_Å": {"C–H, parting": 1.58}, "reaction_energy_eV": {"r²SCAN+rVV10": 0.21, "rev-vdW-DF2": 0.55, "optB88-vdW": 0.35, "spread": "0.34 eV (162%)"}, "vibrations": "estimated", "log10_prefactor_per_second_at_250_C": 10.9, "notes_on_the_results": {"doubts": ["By r²SCAN+rVV10 at 250 °C its H could return within a second, so its rate holds only if that H is carried off.", "Its saddle wasn't followed down to the reactants and the products.", "The search moved inhibitors by up to 2.2 Å across the face, and the energies include that. No barrier to those moves was calculated, so the layer may block more than this shows."]}}, "other_reactions": [{"equation": "Hf(NMe₂)₄ → Hf(NMe₂)₃* + NMe₂*", "doubts": ["Some of these results are doubtful; see the notes after them."], "r²SCAN+rVV10": {"reaction_energy_eV": 0.93}, "notes_on_the_results": {"doubts": ["At 250 °C its product mostly falls back.", "Its saddle wasn't followed down to the reactants and the products.", "The search moved inhibitors by up to 2.6 Å across the face, and the energies include that. No barrier to those moves was calculated, so the layer may block more than this shows."]}}]}, "hydroxylated Si₃N₄": {"cell": "1.50 nm², with 201 atoms in the slab and its layer, 1×1 k-points and a cutoff of 540 eV", "whole_molecule": {"held_by": "no bond or hydrogen bond, going by distances", "shortest_distances_Å": {"its Hf to an inhibitor's H": 3.4}, "height_of_its_Hf_above_the_undisturbed_layer's_highest_heavy_atom_Å": 3.9, "bader_charge_of_the_bound_molecule_e": 0.01, "binding_energy_eV": {"r²SCAN+rVV10": -0.57, "rev-vdW-DF2": -0.54, "optB88-vdW": -0.8, "HSE06-D3(BJ)": -0.67, "ωB97M-V": -0.64, "spread": "0.26 eV (46%)"}, "vibrations": "estimated", "desorption": {"log10_rate_constant_per_second": {"r²SCAN+rVV10": ["at once", "at once", "at once"], "rev-vdW-DF2": ["at once", "at once", "at once"], "optB88-vdW": [10.9, 12.5, "at once"], "HSE06-D3(BJ)": [12.5, "at once", "at once"], "ωB97M-V": [12.8, "at once", "at once"]}}}}}, "precursor_on_a_layer_with_one_molecule_missing": {"W(110)": {"note": "These take the layer as given, though r²SCAN+rVV10 doesn't show it to stay at 150 or 250 or 350 °C.", "not_searched": ["No further reaction was searched, since in the learned potential the precursor reacts freely with the face itself."], "whole_molecule": {"held_by": "bonding of its N to the face's W and bonding of its Hf to the face's W", "shortest_distances_Å": {"its Hf to the face's W": 3.2}, "height_of_its_Hf_above_the_undisturbed_layer's_highest_heavy_atom_Å": -0.7, "bader_charge_of_the_bound_molecule_e": -0.26, "binding_energy_eV": {"rev-vdW-DF2": -1.96, "optB88-vdW": -2.12}, "vibrations": "estimated", "desorption": {"log10_prefactor_per_second_at_250_C": 24.5, "log10_rate_constant_per_second": {"r²SCAN+rVV10": [-4.1, 1.4, 5.1], "rev-vdW-DF2": [1.6, 6.0, 9.0], "optB88-vdW": [-0.3, 4.5, 7.7], "spread": [5.7, 4.6, 3.9]}}}, "fastest_reaction_by_r²SCAN+rVV10_at_250_C": {"equation": "Hf(NMe₂)₄ → C₈H₂₃HfN₄* + H*, by C–H scission", "sort": "scission of one of its C–H bonds", "lengths_at_its_top_Å": {"C–H, parting": 1.48}, "reaction_energy_eV": {"r²SCAN+rVV10": -2.94, "rev-vdW-DF2": -2.41, "optB88-vdW": -2.52, "spread": "0.53 eV (18%)"}, "vibrations": "estimated", "log10_prefactor_per_second_at_250_C": 13.1}}, "hydroxylated Si₃N₄": {"cell": "1.50 nm², with 184 atoms in the slab and its layer, 1×1 k-points and a cutoff of 540 eV", "whole_molecule": {"held_by": "hydrogen bonding of its N to the face's H", "shortest_distances_Å": {"its N to the face's H": 1.62}, "height_of_its_Hf_above_the_undisturbed_layer's_highest_heavy_atom_Å": 1.1, "bader_charge_of_the_bound_molecule_e": 0.1, "binding_energy_eV": {"r²SCAN+rVV10": -1.16, "rev-vdW-DF2": -1.01, "optB88-vdW": -1.43, "HSE06-D3(BJ)": -1.21, "ωB97M-V": -1.2, "spread": "0.42 eV (36%)"}, "vibrations": "estimated", "desorption": {"log10_prefactor_per_second_at_250_C": 19.1, "log10_rate_constant_per_second": {"r²SCAN+rVV10": [6.6, 9.0, 10.6], "rev-vdW-DF2": [8.3, 10.4, 11.8], "optB88-vdW": [3.4, 6.4, 8.4], "HSE06-D3(BJ)": [6.0, 8.5, 10.2], "ωB97M-V": [6.2, 8.7, 10.3], "spread": [4.9, 4.0, 3.4]}}}, "other_reactions": [{"equation": "N–H* + Hf(NMe₂)₄ → N–Hf(NMe₂)₃* + HNMe₂, where the product has changes beyond this equation (1 more N–H bond formed with the surface's H)", "doubts": ["Some of these results are doubtful; see the notes after them."], "r²SCAN+rVV10": {"reaction_energy_with_the_by_product_in_the_gas_eV": -0.45}, "notes_on_the_results": {"doubts": ["Its saddle wasn't followed down to the reactants and the products.", "Other bonds changed too, or an inhibitor was pushed up, and the energies include that."]}}]}}, "comparison": {"about": "These are calculated steps on ideal slabs, and no forecast of whether or where a film grows, even where the methods agree. A rule that we built on such steps called 22 of 50 published cases of selective deposition rightly (44%), where always saying “no selectivity” gets 25. What follows comes from the same states as the rates above. The precursor's uptake is how often an empty site gains it for at least a second. Where the bound molecule stays that long, every collision is assumed to count, less any that a calculated saddle before that state turns back. Otherwise it's the collisions times the chance of its likeliest reaction that leaves its central atom there. It has a range where a product can fall back or carry that atom off, or where the whole molecule, if it ignored its neighbours, would fill most sites but leaves within a second, as the further step that uses that state up takes a second or no time. Where r²SCAN+rVV10 has a by-product leave within that second, its calculated exit is the further step, and gives no range. By our own criterion the inhibitor stays where a lone molecule takes the layer's form within 100 s at 100 Pa, and then can't return to the gas within a second. A form that loses an H to a metal, or an acidic one to a bare metallic nitride's N or a metal's adsorbed O (whose hop to the metal is assumed), stays instead unless it's over 0.2 eV uphill in free energy, with that H adsorbed or gone as H₂ at 0.1 Pa, and always where we lack the H's energy. The layer is then taken to be complete, unless heat removes one of its molecules, or takes one over the top of a scission on a metal (other than a β hydrogen's), within a second, which may only thin it, and the precursor then has no rate. Nor has it where a form that wouldn't last crosses such a top, or loses one of two fragments other than H, sooner than it returns to the gas. Otherwise, where no form stays the surface is taken to be clean, though a few molecules may still break there, and where only another form does, whose layer wasn't calculated, the precursor has no rate. A layer is full by our own cut-off on what a further molecule gains, and a missing molecule's site is as it was before the inhibitor came. Further bonds, cross-links and reactions of a molecule's leftover ligands are left out, and only a few sorts of loss were searched. A form that has given off a by-product is assumed not to return, though on a hydroxylated oxide it might, by taking a neighbouring OH's proton.", "the_inhibitor's_fate": {"W(110)": {"note": "These leave out a possible way of decomposing, which wasn't searched.", "r²SCAN+rVV10": ["thins or decomposes", "thins or decomposes", "thins or decomposes"], "rev-vdW-DF2": ["thins or decomposes", "thins or decomposes", "thins or decomposes"], "optB88-vdW": ["thins or decomposes", "thins or decomposes", "thins or decomposes"]}, "hydroxylated Si₃N₄": {"r²SCAN+rVV10": ["stays", "stays", "stays"], "rev-vdW-DF2": ["reacts too slowly to stay", "reacts too slowly to stay", "reacts too slowly to stay"], "optB88-vdW": ["stays", "stays", "stays"], "HSE06-D3(BJ)": ["stays", "stays", "stays"], "ωB97M-V": ["stays", "stays", "stays"]}}, "log10_of_the_precursor's_uptake_on_W(110)_over_that_on_hydroxylated Si₃N₄": {"without the inhibitor": {"r²SCAN+rVV10": [0.0, 0.0, 0.1], "rev-vdW-DF2": [0.0, 0.0, 0.3], "optB88-vdW": [0.0, 0.0, 0.0], "spread": [0.0, 0.0, 0.3]}}, "at_250_C": {"the inhibitor": "By r²SCAN+rVV10, on W(110) the inhibitor thins or decomposes, and on hydroxylated Si₃N₄ it stays. On W(110) heat breaks up a better-held molecule of the layer in very roughly 10^-6 s (C₄H₁₂NSi* → CH₃* + C₃H₉NSi*, +0.5 eV), though its fragments may rejoin. What that leaves can differ from the calculated gap. On W(110) H₂O removes a better-held molecule of the layer in about 10^1 s (C₄H₁₂NSi* + H₂O → C₄H₁₃NOSi + H*, +0.5 eV), which may only thin it, as it's crowded. What that leaves can differ from the calculated gap. On hydroxylated Si₃N₄ each of its molecules keeps a reactive group on its Si, whose further reactions are left out. By rev-vdW-DF2, on hydroxylated Si₃N₄ it reacts too slowly to stay.", "without the inhibitor": "By r²SCAN+rVV10, on W(110) the precursor binds by 4.0 eV and stays, and is assumed to be taken up at every collision, which is an upper limit, as any barrier on its way in is left out. On hydroxylated Si₃N₄ the precursor is taken up by reacting (O–H* + Hf(NMe₂)₄ → O–Hf(NMe₂)₃* + HNMe₂), at about 10^4 s⁻¹. Its calculated uptake is within tenfold on the two by all 3 methods. It's over 1 s⁻¹ on both by all 3 methods."}}}